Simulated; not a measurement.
{"formula": "Ag2CdO4", "space_group": "I4_1/a", "property": "point defect", "of": {"defect": "interstitial H"}, "method": {"name": "HSE06 supercell at one k-point, with the atoms held where r²SCAN left them after a search in PBEsol, and corrected for its size", "program": "VASP 6.6.1, with our DFT code for the band gap and the permittivities, and pydefect 0.10.1 for the correction", "known_error": "This sort of defect wasn't checked systematically, but donors' levels deeper than 0.1 eV were 0.3 eV from measured ones on average, and anion vacancies' 0.5 eV."}, "notes": ["Charges from +1 to −1 were calculated, in a supercell of 70 atoms whose images lie 10.0 Å apart. There, at one mean-value k-point, away from Γ, VASP relaxed nine defect structures with PBEsol, and then, with r²SCAN, the best at each charge that the defect held. A relaxation stops, often at its first step in the second functional, once it is predicted to gain under 4 meV more in the first or 8 meV in the second, and that gain is counted. One that runs out of steps may have up to 50 meV left. The size correction (after Kumagai and Oba) uses a static permittivity of 11.9 to 16.8 by axis.", "Only its likeliest places were calculated, so a lower one may have been missed. Only the nearest neighbours are listed, so longer bonds may be left out.", "The remaining notes are on the crystal's structure and ground state.", "The gap of an oxide of Zn, Cd, In or tetravalent Sn in r²SCAN is often half the real one."], "values": {"host_band_gap_eV": 2.15, "stable_charges": [1, 0], "further_charges_may_be_stable": true, "transition_levels": [{"charges": "+1/0", "above_valence_band_eV": 1.67, "below_conduction_band_eV": 0.48}]}, "structure": {"origin_choice": 2, "cell": {"a": 5.874, "c": 10.033}, "sites": [["Ag", "8c", 0, 0, 0], ["Cd", "4b", 0, 0.25, 0.625], ["O", "16f", 0.1541, 0.0503, 0.8245]], "relaxed_in": "r²SCAN", "starting_structure": "a guess, made by putting other elements into another crystal's structure, and relaxing or resizing it with learned potentials"}, "ground_state": {"method": "r²SCAN", "program": "our DFT code", "energy_above_hull_meV_per_atom": 0, "magnetic_order": "none"}, "notes_on_the_results": {"notes": ["VASP then ran HSE06 on three of the defect's structures and on the perfect cell, with the atoms held. Those are the states that were stable in r²SCAN or might become so, and the hybrid hasn't tested any other charge. The valence-band top is the perfect cell's highest level, moved by r²SCAN's step from its k-point to the true top, and the gap of 2.2 eV is HSE06's by our DFT code.", "As the Fermi level rises through the gap, the defect's charge goes from +1 to 0. (+1/0) lies 1.67 eV above the valence-band top and 0.48 eV below the conduction-band bottom. No negative state was found to be stable in the gap (but no starting structure put a second electron into the first one's distortion).", "Counting from the valence-band top, the study from r²SCAN's energies, in the same gap, has (+1/0) at 1.70 eV. That study's energy at a charge of 0 isn't plain r²SCAN's, whose self-interaction tends to spread a carrier. The trapped electron's energy is taken from its orbital, as calculated in the same structure without that carrier. Not all of that study's levels are settled.", "At a charge of +1, it has 1 O at 0.99 Å. At a charge of 0, with one unpaired electron and 63% of the atoms' spin on one Ag and one O, it has 1 O at 0.99 Å.", "With self-interaction taken out, the study in r²SCAN traps an electron 0.45 eV from the conduction-band bottom, at a charge of 0. Methods can differ by half an eV or more on such a carrier, even on one structure."]}, "run_times": {"this_property": ["Our DFT code, r²SCAN single point (14 atoms, 4×4×4 k-mesh): 5 s on 4 vCPUs (AMD EPYC).", "Our DFT code, HSE06 single point with band energies (14 atoms, 5×5×5 k-mesh, bands at 2 k-points): 81 s on 16 vCPUs (AMD EPYC).", "Our DFT code, r²SCAN single point with band energies (14 atoms, 5×5×5 k-mesh, bands at 4 k-points): 9 s on 4 vCPUs (AMD EPYC).", "Our DFT code, r²SCAN DFPT Γ-point phonons, permittivity and Born charges with their ground state (14 atoms, 128 k-points, further k-points of its own for the field's response): 59 s on 16 vCPUs (AMD EPYC).", "pydefect, finite-size charge corrections, 17 runs: 2 to 4 s each on 4 vCPUs (AMD EPYC), summing to 44 s.", "Its runs, timed or not, include those on the perfect crystal, and the semilocal search for the defect's structures."]}}